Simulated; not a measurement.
{"formula": "CrSn4Se8", "space_group": "R-3m", "property": "electric field gradients and quadrupole couplings", "method": {"name": "r²SCAN+rVV10", "program": "dft", "known_error": "In our tests on 74 crystals, none a known magnet or with a U, 83 quadrupole couplings lay typically 10% from the measured ones, but small ones can be far off, and in four salts with nearly degenerate d orbitals Fe's Mössbauer splittings were mostly 1.6 to 3 times too large."}, "notes": ["The gradients are for atoms at rest. Vzz is the tensor's principal value of largest size. A coupling is the size of eQVzz/h, for the isotope's tabulated quadrupole moment Q (Stone, IAEA, INDC(NDS)-0833, 2021). A site's number counts its element's sites in the structure's order.", "Spin–orbit coupling is left out, which can move the gradients at and beside Sn. In our tests it moved some heavy elements' by next to nothing, and Bi's in Bi₂Se₃ by over half.", "The remaining notes are on the crystal's structure and ground state.", "Without a U, r²SCAN+rVV10 can turn an insulating sulfide or selenide with moments into a metal, as r²SCAN did GaV₄S₈ in our tests, though most such metals had no gap in HSE06 either.", "r²SCAN+rVV10 can give a metal moments that are too large, or that the real one lacks, and can choose the wrong order."], "caution": "Some of these results are doubtful; see the notes after them.", "structure": {"cell": {"a": 7.797, "c": 18.627}, "sites": [["Cr", "3a", 0, 0, 0], ["Sn", "3b", 0, 0, 0.5], ["Sn", "9d", 0.5, 0, 0.5], ["Se", "6c", 0, 0, 0.2514], ["Se", "18h", 0.1583, 0.8417, 0.0777]], "relaxed_in": "r²SCAN+rVV10", "starting_structure": "a calculated one from the Alexandria database"}, "values": {"sites": {"Cr": {"Vzz_1e21_V_per_m2": -0.55, "asymmetry": 0.85, "Vzz_axis": "at 74° to its shortest bond (to Se)", "isotope": "53Cr", "quadrupole_coupling_size_MHz": 1.99, "highest_NQR_line_MHz": 1.11}, "Sn1": {"Vzz_1e21_V_per_m2": 2.15, "asymmetry": 0.25}, "Sn2": {"Vzz_1e21_V_per_m2": -2.43, "asymmetry": 0.15}, "Se1": {"Vzz_1e21_V_per_m2": -8.35, "asymmetry": 0.14}, "Se2": {"Vzz_1e21_V_per_m2": -6.97, "asymmetry": 0.21}}}, "ground_state": {"method": "r²SCAN+rVV10", "program": "dft", "energy_above_hull_meV_per_atom": 45, "magnetic_order": "antiferromagnetic"}, "notes_on_the_results": {"notes": ["At Cr, a coarser mesh of k-points changes the gradient by 6%.", "By Löwdin's projections, Cr's d orbitals hold 4.77 electrons, and dxy + dx²−y² − (dxz + dyz)/2 − dz² is −0.02, with z along the axis of Vzz. These counts move charge from anions to cations, so they compare only between sites with like neighbours, and to about 0.03 electron. A positive imbalance makes Vzz more positive, but uneven p orbitals, which aren't counted, often outweigh it.", "At Sn1, Sn2, Se1 and Se2, a coarser mesh of k-points may change the gradient by up to a quarter, or by 0.04 × 10²¹ V/m² where it is small.", "The gradients are those of the magnetic state, whose order, uneven filling of the orbitals or slight distortion can give a site a gradient or an asymmetry that the structure's symmetry forbids. Where it makes a site's atoms differ, the largest is given. Vzz runs from −2.43 to −1.68 at Sn2. An NQR line leaves out the hyperfine field of that order, which would split it.", "Where the asymmetry is near 1, Vzz's sign and axis say little."]}, "run_times": {"this_property": ["r²SCAN+rVV10 single point with electric field gradients, 2 runs (26 atoms, spin-polarised): 1.8 min (90 k-points) and 2.0 min (160 k-points) on 16 vCPUs (Intel Xeon).", "r²SCAN+rVV10 single point (26 atoms, 150 k-points, spin-polarised): 83 s on 16 vCPUs (AMD EPYC).", "Together these used 83 vCPU-minutes."]}}